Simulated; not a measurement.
{"formula": "Sr5BiNi2O10", "space_group": "I4/mmm", "property": "surface energy and work function", "of": {"face": "(0 0 1)", "terminations": ["O, with O at 0.15 Å and 2 Sr at 0.38 Å beneath it as cut", "SrBiO2, with O at 2.25 Å beneath it as cut"]}, "method": {"name": "r²SCAN on a slab", "program": "dft", "known_error": "In our r²SCAN tests on four faces of Fe and Ni, work functions were 0.25 to 1.0 eV too low, and Fe's mean surface energy matched measurement; other magnets' are untested."}, "notes": ["The slab was started in the crystal's magnetic order, and no other was tried at the face.", "The surface stress is rough: in our test on one face of a metal, it went from 0.8 to 1.9 N/m with the mesh and the thickness.", "The moments are sizes, for each element's outermost atoms, however deep those lie. Each is within a sphere whose radius is about 0.4 of its atom's shortest bond, so a change in that bond at the face changes the value by that alone.", "The cut breaks 10.6 Sr–O (2.40 to 2.63 Å) and 3.5 Bi–O (2.25 Å) bonds per nm², for the two new faces together.", "The slab's two sides differ, so its energy and stress are their means, and any pair of numbers is in the order of the terminations.", "The slab's atoms weren't shaken in DFT, so any distortion that orders the orbitals at the face may have been missed. In our tests with a U on six faces whose ions have a choice of orbitals, shaking lowered two surface energies, by 12 and 23%.", "The slab is bare and stoichiometric. A learned potential (PET-OMat) chose its cut and starting positions, from which r²SCAN relaxed it, with its middle held. A reconstruction may have been missed, and no other thickness was tried.", "The values leave out spin–orbit coupling.", "The remaining notes are on the crystal's structure and ground state.", "Without a U, r²SCAN can turn an insulating oxide or halide with moments into a metal.", "r²SCAN can give a metal moments that are too large, or that the real one lacks, and can choose the wrong order."], "caution": "Some of these results are doubtful; see the notes after them.", "values": {"mean_surface_energy_J_per_m2": null, "work_function_eV": [3.47, 3.14], "mean_tensile_surface_stress_averaged_over_directions_N_per_m": 2.3, "outer_atoms_move_out_from_slab_middle_A": [{"O": -0.14}, {"O": 0.0, "Bi": 0.06, "Sr": 0.0}], "moment_within_spheres_of_topmost_atoms_μB": [{"Ni": 0.47}, {"Ni": 0.79}], "their_moment_within_spheres_in_the_crystal_μB": [{"Ni": 0.66}, {"Ni": 0.66}]}, "structure": {"cell": {"a": 5.321, "c": 17.403}, "sites": [["Sr", "2a", 0, 0, 0], ["Sr", "8g", 0, 0.5, 0.1513], ["Bi", "2b", 0, 0, 0.5], ["Ni", "4e", 0, 0, 0.2482], ["O", "4c", 0, 0.5, 0], ["O", "4e", 0, 0, 0.1382], ["O", "4e", 0, 0, 0.3706], ["O", "8f", 0.25, 0.25, 0.25]], "relaxed_in": "r²SCAN", "starting_structure": "a calculated one from the Materials Project", "slab": {"atoms": 36, "thickness_A": 17.4, "surface_cell": {"a": 5.32, "b": 5.32, "gamma": 90.0}}}, "ground_state": {"method": "r²SCAN", "program": "dft", "energy_above_hull_meV_per_atom": 49, "magnetic_order": "ferromagnetic"}, "notes_on_the_results": {"notes": ["Relaxed in a learned potential, the crystal would itself distort in this face's cell. That may have lowered the surface energy by up to 0.19 J/m², so it isn't given as a value. The slab's free planes may have distorted too, so its other values are less sure.", "In r²SCAN+U (U = 2.4 eV on Ni) the crystal is a metal. Here it's relaxed and cut without the U, which our slabs keep only for closed shells, or for magnets with a clear gap. The slab's d or f electrons may still have settled in other orbitals than the crystal's, which isn't checked directly."]}, "run_times": {"this_property": ["The learned potential PET-OMat, first guess at the structure, which DFT may not use (18 atoms): 8 s on 4 vCPUs (AMD EPYC).", "The learned potential PET-OMat, screening and relaxations of candidate slabs, 4 runs: from 55 s (at most 96 atoms, 1 face) to 5.3 min (at most 96 atoms, 12 faces) on 16 vCPUs, summing to 9.2 min.", "r²SCAN relaxation in a fixed cell, 4 runs (spin-polarised, cell with vacuum): from 2.1 min (36 atoms, 49 k-points, 7 steps) to 8.4 min (54 atoms, 21 k-points, 10 steps) on 16 vCPUs (Intel Xeon), summing to 23 min.", "r²SCAN single point, 7 runs (spin-polarised): from 1.7 min (18 atoms, 968 k-points) to 13 min (54 atoms, 55 k-points, cell with vacuum) on 16 vCPUs (Intel Xeon), summing to 43 min.", "Together these used 20 vCPU-hours.", "These runs were for 4 cuts of its faces together."]}}